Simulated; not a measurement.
{"formula": "K3TiF6", "space_group": "P-1", "property": "band gap", "method": {"name": "HSE06, without phonons or spin–orbit coupling", "program": "dft", "known_error": "In our tests on 44 magnetic insulators of 3d metals, HSE06 missed the measured gap, mostly an edge of absorption, by 0.7 eV on average, and was usually too wide."}, "notes": ["Excitations within a partly filled d shell can absorb light far below this gap.", "Coordinates of k are in the reciprocal axes of the conventional cell.", "The remaining notes are on the crystal's structure and ground state.", "r²SCAN+U can choose the wrong magnetic order, or give one to a crystal that really has none.", "A U can give moments to a compound with one d electron that really has none, as it does the metal SrVO₃, and VO₂, whose ions really pair."], "caution": "The crystal's structure or ground state is in some doubt; see the notes after the results.", "values": {"band_gap_eV": 3.38, "gap_type": "direct", "valence_top_at": "zone-boundary point k = (0, 0.5, −0.5)", "conduction_bottom_at": "zone-boundary point k = (0, 0.5, −0.5)", "least_direct_gap_eV": 3.38, "sizes_of_the_largest_moments_within_atomic_spheres_μB": {"Ti": 0.71}}, "structure": {"cell": {"a": 6.004, "b": 6.252, "c": 6.123, "alpha": 91.17, "beta": 117.56, "gamma": 119.03}, "sites": [["K", "1a", 0, 0, 0], ["K", "2i", 0.495, 0.2578, 0.7264], ["Ti", "1g", 0, 0.5, 0.5], ["F", "2i", 0.0437, 0.8009, 0.3683], ["F", "2i", 0.0722, 0.6807, 0.8112], ["F", "2i", 0.4453, 0.6572, 0.6806]], "relaxed_in": "r²SCAN+U (U = 1.4 eV on Ti)", "starting_structure": "a calculated one from the Open Quantum Materials Database"}, "ground_state": {"method": "r²SCAN+U", "program": "dft", "energy_above_hull_meV_per_atom": 15, "band_gap_eV": 2.07, "magnetic_order": "ferromagnetic", "kind_of_order_is_decided_in_this_method": false}, "notes_on_the_results": {"notes": ["Both edges belong to the majority spin.", "The conduction bands are as low at Γ, to within 0.01 eV.", "The remaining notes are on the crystal's structure and ground state.", "The crystal lies 15 meV per atom above another structure of this formula, one built by analogy with a form of K₃TiCl₆, in space group P2_1/c.", "The magnetic order is undecided, since the lowest states are too close to rank with confidence."]}, "run_times": {"this_property": ["HSE06 single point with band energies (10 atoms, 60 k-points, bands at 6 k-points, spin-polarised): 38 s on 16 vCPUs (AMD EPYC)."]}}